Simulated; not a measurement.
{"title": "Bi dissolved in PtAl₂", "series": ["Bi in intermetallic compounds, on a host atom's site", "Guests in PtAl₂, on the Al site", "Guests in PtAl₂, on the Pt site"], "method": "Plane-wave PAW DFT in our DFT code, in a neutral periodic cell of the ideal crystal, of fixed size, at 0 K, with no zero-point energy or spin–orbit coupling. The learned potential PET-OMat-S 1.0 proposed starting structures, and gives none of the values. r²SCAN relaxed them with quicker settings: a 2×2×2 k-mesh, a smearing of 0.2 eV, coarser grids, larger cores for a host's late metals, and plane waves that fade out around 390 eV. r²SCAN's energies are single points at those structures, on a 6×6×6 mesh (interpolated from a coarser one) with that cutoff at 570 eV and a search for lower electronic and magnetic states, and are extrapolated from a smearing of 0.1 eV to none. PBEsol, RPBE and optB86b-vdW gave single points on the coarse mesh, with spin only where r²SCAN has moments and with those structures stretched to each one's own lattice, and take r²SCAN's correction for the mesh.", "definitions": "A solution energy is that of putting one guest atom in the crystal, and is positive where that costs energy. The guest comes from rhombohedral Bi. A removed host atom goes to a reservoir at either of two limits. Each is where the host meets that pure element (face-centred cubic Pt; face-centred cubic Al) or, if that comes first, where the other element's vacancies cost nothing. Each method has its own limits, which are named as in r²SCAN. These are outer bounds, which ignore antisites, the host's other compounds and any that the guest would form. A relaxation volume is by how much the defect would swell a free crystal, from the cell's pressure. The strain energy is roughly what that swelling would take off the solution energy, and hasn't been taken off. A route's highest saddle includes the making of any vacancy, and so is its activation energy in equilibrium, along its easiest direction. Routes and sites that aren't listed aren't compared, and may be lower.", "known_errors": "These solution energies haven't been checked against measurements. In compounds, activation energies were on average 51% off the measured ones, and 9 of 10 were too high. That misses our mark for the values. In tests, a final mesh 1.6 times as dense moved 9 solution energies by 0.03 eV on average (0.9% of their size, and 0.06 eV at most). Cells of twice the size moved 15 solution energies by 0.05 eV on average (1.4% of their size, and 0.19 eV at most). VASP in our DFT code's place moved 9 solution energies by 0.01 eV on average (0.3% of their size, and 0.03 eV at most).", "host": {"name": "PtAl₂", "structure": "fluorite", "space_group": "Fm-3m (225)", "r²SCAN lattice constants, Å": [5.906, 5.906, 5.906], "r²SCAN bulk modulus, GPa": 141, "supercell": "96 sites, at least 11.81 Å from their images", "formation energy, eV per atom": {"r²SCAN": -0.97, "PBEsol": -0.87, "RPBE": -0.88, "optB86b-vdW": -0.88}, "r²SCAN mean Bader charges, e": {"Pt": -4.03, "Al": 2.02}, "r²SCAN chemical potentials, in eV from the pure elements'": {"Pt-rich": {"Pt": 0.0, "Al": -1.45}, "Al-rich": {"Pt": -2.9, "Al": 0.0}}}, "sites": {"on the Pt site": {"solution energy, eV": {"against pure Pt": {"r²SCAN": 3.33, "PBEsol": 3.1, "RPBE": 3.22, "optB86b-vdW": 3.2}, "Pt-rich": {"r²SCAN": 3.33, "PBEsol": 3.1, "RPBE": 3.22, "optB86b-vdW": 3.2}, "Al-rich": {"r²SCAN": 0.44, "PBEsol": 0.5, "RPBE": 0.58, "optB86b-vdW": 0.55}}, "agreement": "r²SCAN, PBEsol, RPBE and optB86b-vdW put its value against pure Pt from 3.10 to 3.33 eV, a spread of 7% of r²SCAN's value.", "in r²SCAN": {"guest's nearest atoms' distances, Å": {"Al": [2.85, 2.85, 2.85, 2.85, 2.85, 2.85, 2.85, 2.85]}, "guest's Bader charge, e": -1.99, "guest's Bader volume, Å³": 38.5, "guest's moment, μB": 0.0, "relaxation volume, Å³": 18.3, "those distances in the perfect crystal, Å": {"Al": [2.56, 2.56, 2.56, 2.56, 2.56, 2.56, 2.56, 2.56]}, "guest's distance from the site, Å": 0.0, "largest move of a host atom, Å": 0.29, "strain energy of the fixed cell, eV": 0.09, "atoms around the guest (x y z from it, Å)": "Al 1.64 -1.64 -1.64; Al -1.64 -1.65 1.64; Al -1.64 -1.64 -1.64; Al -1.65 1.64 -1.65; Al 1.65 1.64 1.65; Al 1.64 -1.65 1.65; Al 1.65 1.65 -1.64; Al -1.65 1.65 1.65"}}, "on the Al site": {"solution energy, eV": {"against pure Al": {"r²SCAN": 2.0, "PBEsol": 1.75, "RPBE": 1.85, "optB86b-vdW": 1.89}, "Pt-rich": {"r²SCAN": 0.55, "PBEsol": 0.46, "RPBE": 0.54, "optB86b-vdW": 0.57}, "Al-rich": {"r²SCAN": 2.0, "PBEsol": 1.75, "RPBE": 1.85, "optB86b-vdW": 1.89}}, "agreement": "r²SCAN, PBEsol, RPBE and optB86b-vdW put its value against pure Al from 1.75 to 2.00 eV, a spread of 12% of r²SCAN's value.", "in r²SCAN": {"guest's nearest atoms' distances, Å": {"Pt": [2.71, 2.71, 2.71, 2.71], "Al": [3.04, 3.04, 3.04, 3.04, 3.04, 3.04]}, "guest's Bader charge, e": 0.23, "guest's Bader volume, Å³": 23.6, "guest's moment, μB": 0.0, "relaxation volume, Å³": 12.9, "those distances in the perfect crystal, Å": {"Pt": [2.56, 2.56, 2.56, 2.56], "Al": [2.95, 2.95, 2.95, 2.95, 2.95, 2.95]}, "guest's distance from the site, Å": 0.0, "largest move of a host atom, Å": 0.16, "strain energy of the fixed cell, eV": 0.04, "atoms around the guest (x y z from it, Å)": "Pt 1.57 -1.56 -1.56; Pt -1.57 -1.56 1.57; Pt -1.57 1.57 -1.56; Pt 1.56 1.57 1.57; Al 0.00 0.00 -3.04; Al 0.00 -3.04 0.00; Al -3.04 0.00 0.00; Al 3.04 0.00 0.00; Al 0.00 3.04 0.00; Al 0.00 0.00 3.04"}}}, "compared": {"Pt-rich": {"lowest of these sites": {"r²SCAN": "Al site", "PBEsol": "Al site", "RPBE": "Al site", "optB86b-vdW": "Al site"}, "each route's highest saddle over the guest on its lowest site, eV": {"by Al vacancies": {"r²SCAN": 1.55, "PBEsol": 1.67, "RPBE": 1.24, "optB86b-vdW": 1.46}}}, "Al-rich": {"lowest of these sites": {"r²SCAN": "Pt site", "PBEsol": "Pt site", "RPBE": "Pt site", "optB86b-vdW": "Pt site"}, "each route's highest saddle over the guest on its lowest site, eV": {"by Al vacancies": {"r²SCAN": 4.56, "PBEsol": 4.22, "RPBE": 3.84, "optB86b-vdW": 4.14}}}}, "run_times": ["r²SCAN relaxation of the perfect supercell, in our DFT code (96 atoms): 54 s on 16 vCPUs (Intel Xeon).", "r²SCAN single points at the full cutoff, on the fine mesh with a search for lower electronic states, and on the coarse mesh, in our DFT code, 3 runs (96 atoms): 27 to 28 s each on one H100.", "single points in PBEsol, RPBE, optB86b-vdW, in our DFT code, 3 runs (96 atoms): 10 to 14 s each on one H100.", "relaxations of a reference crystal or molecule in each functional, in our DFT code, 8 runs (1 to 6 atoms): 6 to 101 s each on 8 vCPUs (AMD EPYC, AMD EPYC 9755).", "a search for single sites' forms with the learned potential PET-OMat-S 1.0, which only proposes structures, 2 runs (96 atoms): 102 to 114 s each on 4 vCPUs (AMD EPYC).", "r²SCAN relaxations of one site, in our DFT code, 2 runs (96 atoms): 34 to 62 s each on 8 vCPUs (AMD EPYC 9755)."]}